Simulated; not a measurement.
{"material": "amorphous Si₄O₅N₂", "defect": "Cl in place of O", "method": "These results are calculated by density functional theory, in the hybrid HSE06 unless a key names another functional. The film is modelled by 6 periodic cells, with no surface, which were chosen from 32 for a low energy, a wide gap and few dangling bonds. First learned NEP potentials quenched them from the melt at about 4 K/ps and a chosen density, with springs against gas molecules, and the learned PET-MAD-S 1.6 annealed those. r²SCAN then aged each by keeping whichever of over 100 local disturbances lowered it, and r²SCAN+rVV10 relaxed it to zero stress. Plain r²SCAN then relaxed its atoms once more. Each site is a random O atom of a cell. The film only relaxes about the defect, and isn't melted or annealed with it, so an impurity that was there during growth may be bonded otherwise. Our plane-wave PAW DFT code relaxed each charge at fixed volume and spin, first in r²SCAN (500 eV) from distorted starts and from the neighbouring charges' structures, and then in HSE06 (450 eV) from the best of those, at the k-point (¼, ¼, ¼), with Γ too for the band edges. Spin–orbit coupling and zero-point motion are left out. Charged cells have Kumagai and Oba's correction, and vertical levels that of Gake et al., both in our own code, with the film's dielectric constants from perturbation theory in r²SCAN, at Γ in one to three of its cells. A carrier that is trapped away from the defect gets a point charge of its own, even in a neutral cell. Where such a neutral has one pair and no spin, the defect's point charge is shifted by the dipole of the ions' moves. With a distant carrier the correction is rough, and can be off by more than the error stated below.", "known_error": "In our tests, mostly on vacancies, H and main-group guests in oxides and nitrides, a site's thermodynamic level in HSE06 moved by 0.05 eV in VASP at the same structures (root mean square), by 0.2 in a cell four times as large, and by 0.2 with 60% more starts, which moved a mean of six sites by 0.1. Most hardly moved, and a few by 1 eV or more. Those starts moved HSE06's vertical levels by 0.4 eV, and formation energies in both HSE06 and r²SCAN by 0.2, apart from two sites in Si₃N₄. Where we compared them, HSE06's gaps of such cells lay from about 1.5 eV under measured ones (SiO₂ and AlN) to about 1 over (Nb₂O₅), so whether a level near an edge is in a real film's gap isn't settled.", "check_against_measurements": "We found no measured level of an identified defect in an amorphous nitride. In HSE06, eleven vertical levels in amorphous oxides were 0.9 eV from measured absorption, photoemission and detrapping energies (root mean square), which misses our bar of 0.6, though an absorption also has the attraction that these leave out. The error in a change was 1.2 eV, against 2.1 for predicting none. HSE06's thermodynamic levels in two silicate glasses failed against redox potentials in melts: under 80% of pairs were in order, and changes were worse than predicting none. A melt compensates each charge and these cells don't, and the errors follow the defect's charge, by about 1 eV for each unit.", "warnings": ["Some of these results are doubtful; see the notes after them."], "definitions": "A level is the Fermi level at which two relaxed charges are equal in energy, whatever barrier lies between them. A vertical level keeps the atoms of its first charge, and has no attraction between electron and hole. Each method's edges are its own highest filled and lowest empty levels of the same cell with nothing added. They can be tail states, and they and the film's own traps can lie on the miscoordinated atoms that a fast quench leaves. U is the level at which a charge gains an electron less that at which it loses one. It is given only at sites where every carrier is on or beside the defect, so its mean needn't be the difference of the mean levels. A carrier counts as spread if under about half of it lies in a sphere of 15 atoms' volume. So small a cell can't hold a shallow, hydrogen-like state. A state with no unpaired electron is spin-restricted. Each method has its own state of each charge, which is the lowest that it found before any correction, except that one with a spread carrier has to be 0.7 eV lower to count, and one with a carrier trapped elsewhere 0.5 eV. Charges that weren't tried can be lower, as the film itself can trap further carriers. A bond is any contact within 0.45 Å of the covalent radii's sum that no third atom bridges at over 80°. But two cations, or two anions, that have two N or O neighbours in common count as bonded only if they share a filled orbital near the gap. Formation energies have the Fermi level at the method's own valence edge, and exchange atoms with Cl₂ molecules and O₂ molecules. They leave out what the glass itself gained, where undoing the defect shows a gain. An atom's spin or share is that in its Voronoi cell. Where a state lists contacts between the film's cations, two that have an N or O neighbour in common appear only if they share a filled orbital near the gap. A real bond can be missing from that list.", "charges_tried": ["+1", "0", "−1"], "site": "2 of 6", "place_angstrom": [11.31, 6.09, 7.1], "bonds_of_the_O_that_was_there_in_r2scan": "Si at 1.61, Si at 1.64 Å", "the_host_cells_atoms_by_number_of_bonds_in_r2scan": {"N": {"3": 20}, "O": {"2": 50}, "Si": {"4": 40}}, "structure_before_relaxing_made_from_the_r2scan_host": {"lattice_angstrom": [[11.634, -0.256, 0.171], [-0.246, 10.845, -0.217], [0.17, -0.221, 11.274]], "positions_angstrom": {"N1": [8.32, 10.47, 7.7], "N2": [6.98, 2.44, 10.48], "N3": [9.08, 9.71, 2.35], "N4": [3.96, 1.21, 9.97], "N5": [8.33, 8.08, 0.65], "N6": [2.62, 1.89, 1.25], "N7": [1.81, 10.09, 5.14], "N8": [1.41, 1.36, 3.61], "N9": [5.89, -0.08, 9.21], "N10": [10.74, 10.32, 4.77], "N11": [5.42, 3.19, 5.36], "N12": [10.48, 3.26, 8.0], "N13": [1.07, 9.55, 2.85], "N14": [8.21, -0.28, 4.99], "N15": [11.22, 9.08, 0.45], "N16": [10.86, 7.43, 2.22], "N17": [5.6, 4.95, 9.58], "N18": [10.18, 1.37, 3.58], "N19": [5.34, 3.08, 8.09], "N20": [-0.11, 7.8, 4.72], "O21": [5.24, 10.31, 4.9], "O22": [11.15, 0.43, 7.83], "O23": [4.52, 2.61, 2.85], "O24": [7.87, 3.74, 8.15], "O25": [1.38, 0.36, 10.49], "O26": [5.9, 7.86, 4.61], "O27": [11.75, 2.07, 5.91], "O28": [9.12, 4.36, 5.88], "O29": [1.71, 5.86, 5.17], "O30": [5.25, 1.02, 0.85], "O31": [6.88, 5.55, 5.53], "O32": [10.81, 0.75, 0.96], "O33": [8.95, 2.41, 1.3], "O34": [4.63, 5.37, 6.89], "O35": [10.32, 8.5, 7.99], "O36": [0.43, 4.8, 9.52], "O37": [9.09, 1.88, 6.39], "O38": [10.16, 10.27, 9.82], "O39": [7.41, 8.49, 9.22], "O40": [11.44, 5.17, 3.67], "O41": [3.54, 6.33, 0.11], "O42": [1.93, 2.99, 10.53], "O43": [6.6, 1.35, 3.65], "O44": [4.68, 5.6, 4.21], "O45": [3.8, 8.44, 5.98], "O46": [1.3, 2.67, 8.06], "O47": [5.39, 4.92, 1.01], "O48": [9.62, 3.59, 10.44], "O49": [6.78, 3.88, 3.09], "O50": [9.83, 5.87, 9.06], "O51": [6.67, 6.44, 2.63], "O52": [2.02, 3.88, 3.31], "O53": [6.73, 1.18, 6.71], "O54": [2.93, 9.96, 7.92], "O55": [6.09, 7.11, 11.06], "O56": [4.26, 7.54, 2.4], "O57": [2.06, 6.27, 2.49], "O58": [3.76, 0.11, 2.95], "O59": [8.78, 6.82, 6.79], "O60": [7.9, 4.72, 0.89], "O61": [6.95, 9.66, 11.48], "O62": [6.14, 9.01, 7.02], "O63": [4.24, 1.04, 7.07], "O64": [9.13, 6.36, 4.19], "O65": [6.45, 9.67, 2.68], "O66": [0.09, 3.08, 1.82], "O67": [2.95, 4.62, 8.71], "O68": [2.01, 8.18, 0.84], "O69": [1.51, 8.06, 6.86], "Si70": [2.51, 9.27, 6.49], "Si71": [5.29, 8.89, 5.67], "Si72": [1.54, 2.6, 2.43], "Si73": [11.56, 1.11, 4.63], "Si74": [6.72, -0.16, 4.16], "Si75": [0.34, 9.4, 4.43], "Si76": [10.49, 4.37, 9.31], "Si77": [3.0, 7.06, 1.46], "Si78": [7.26, 8.17, 10.78], "Si79": [9.61, -0.23, 3.99], "Si80": [10.37, 1.9, 1.97], "Si81": [0.77, 6.97, 5.93], "Si82": [4.51, 4.57, 8.3], "Si83": [0.61, 8.67, 1.5], "Si84": [8.27, 3.31, 0.14], "Si85": [5.83, 2.75, 3.75], "Si86": [5.39, 4.93, 5.53], "Si87": [6.72, 4.99, 1.93], "Si88": [8.46, 5.8, 5.57], "Si89": [2.5, 1.51, 10.84], "Si90": [2.34, -0.09, 3.72], "Si91": [1.65, 3.8, 9.18], "Si92": [5.25, 5.72, 11.05], "Si93": [8.2, 0.55, 6.51], "Si94": [1.43, 5.33, 3.64], "Si95": [11.58, -0.48, 11.16], "Si96": [4.25, 0.28, 8.54], "Si97": [6.59, 3.53, 9.15], "Si98": [11.54, 2.0, 7.51], "Si99": [5.68, 1.1, 10.53], "Si100": [7.59, 9.44, 1.58], "Si101": [9.94, 10.1, 8.23], "Si102": [10.06, 6.89, 7.78], "Si103": [6.86, 9.72, 8.29], "Si104": [9.06, 3.33, 7.1], "Si105": [5.33, 6.9, 3.45], "Si106": [5.42, 2.12, 6.72], "Si107": [4.08, 1.36, 1.93], "Si108": [10.67, 6.61, 3.7], "Si109": [9.84, 8.48, 1.32], "Cl110": [11.31, 6.09, 7.1]}}, "gap_in_hse06_ev": 5.33, "gap_in_r2scan_ev": 4.35, "levels": [{"charges": "+1/0", "above_valence_edge_in_hse06_ev": 3.13, "below_conduction_edge_in_hse06_ev": 2.2, "above_valence_edge_in_r2scan_ev": 2.34, "notes_on_hse06": ["Here a carrier lies mainly on the film's atoms beyond the defect's first neighbours at charge 0, in a trap that the film has anyway or that the defect made."]}, {"charges": "0/−1", "above_valence_edge_in_hse06_ev": null, "below_conduction_edge_in_hse06_ev": null, "notes_on_hse06": ["Here there is no value, as our model of point charges can't reliably place the carriers of charge −1."]}, {"charges": "+1/−1", "above_valence_edge_in_hse06_ev": null, "below_conduction_edge_in_hse06_ev": null, "notes_on_hse06": ["Here there is no value, as our model of point charges can't reliably place the carriers of charge −1."]}], "states_in_hse06": [{"charge": "+1", "unpaired_electrons": 0, "lowest_of_the_charges_tried_at_fermi_levels": "unknown, as one charge has no reliable energy", "formation_energy_in_hse06_ev": 2.04, "formation_energy_in_r2scan_ev": 2.67, "correction_included_in_hse06_ev": 0.3, "bonds_of_the_added_Cl": "Si at 1.99 Å", "unpaired_electrons_tried_in_either_method": [0], "starts": {"HSE06": 1, "r²SCAN": 9}, "largest_force_ev_per_angstrom": 0.009, "relaxed_positions_of_atoms_that_moved_over_0.15_angstrom": {"N5": [8.44, 7.88, 0.78], "N9": [5.77, 0.01, 9.23], "N11": [5.56, 3.04, 5.36], "O26": [5.76, 7.79, 4.63], "O28": [9.25, 4.5, 5.99], "O29": [2.13, 6.38, 4.56], "O34": [4.63, 5.21, 6.84], "O37": [8.89, 2.02, 6.21], "O39": [8.12, 7.75, 9.22], "O41": [3.64, 6.52, -0.11], "O43": [6.66, 1.29, 3.51], "O44": [4.73, 5.44, 4.21], "O45": [3.81, 8.61, 6.12], "O48": [9.52, 3.73, 10.4], "O50": [9.94, 5.87, 8.83], "O53": [6.72, 0.89, 6.86], "O54": [2.75, 10.05, 8.02], "O55": [6.28, 6.98, 10.96], "O56": [4.15, 7.39, 2.42], "O57": [2.01, 5.99, 1.93], "O59": [8.65, 6.93, 6.76], "O61": [7.21, 9.43, 11.22], "O65": [6.47, 9.62, 2.52], "Si74": [6.75, -0.23, 4.0], "Si77": [3.02, 7.05, 1.28], "Si78": [7.58, 7.87, 10.72], "Si81": [1.1, 6.97, 5.69], "Si93": [8.32, 0.56, 6.36], "Si94": [1.56, 5.41, 3.36], "Si96": [4.1, 0.34, 8.6], "Si100": [7.65, 9.33, 1.46], "Si102": [9.3, 7.24, 8.2], "Si103": [6.64, 10.39, 7.85], "Cl110": [12.16, 5.04, 6.78]}}, {"charge": "0", "unpaired_electrons": 1, "carriers": "some trapped elsewhere in the film", "lowest_of_the_charges_tried_at_fermi_levels": "unknown, as one charge has no reliable energy", "formation_energy_in_hse06_ev": 5.17, "formation_energy_in_r2scan_ev": 5.02, "correction_included_in_hse06_ev": 0.18, "bonds_of_the_added_Cl": "Si at 1.99 Å", "atoms_with_most_spin": [{"atom": "Si103", "spin": 0.59, "from_the_added_atom_angstrom": 7.4, "bonds": "O at 1.64, N at 1.73, N at 1.77 Å"}], "other_minima": [{"uncorrected_energy_over_this_in_hse06_ev": 2.56, "unpaired_electrons": 1, "carriers": "on or beside the defect"}], "unpaired_electrons_tried_in_either_method": [1], "starts": {"HSE06": 2, "r²SCAN": 18}, "largest_force_ev_per_angstrom": 0.011, "relaxed_positions_of_atoms_that_moved_over_0.15_angstrom": {"N5": [8.4, 7.92, 0.83], "N9": [5.79, 0.07, 9.16], "O29": [2.14, 6.36, 4.57], "O39": [8.25, 7.63, 9.31], "O40": [11.59, 5.23, 3.66], "O41": [3.65, 6.56, -0.13], "O45": [3.83, 8.57, 6.07], "O50": [10.04, 5.85, 8.86], "O55": [6.26, 7.09, 10.95], "O57": [2.06, 6.0, 1.94], "O61": [7.26, 9.51, 11.26], "O65": [6.46, 9.73, 2.53], "Si77": [3.03, 7.08, 1.28], "Si78": [7.6, 7.94, 10.74], "Si81": [1.11, 6.97, 5.7], "Si94": [1.58, 5.41, 3.36], "Si102": [9.38, 7.19, 8.23], "Si103": [6.76, 9.84, 8.33], "Cl110": [12.14, 5.04, 6.78]}}, {"charge": "−1", "unpaired_electrons": 0, "carriers": "some trapped elsewhere in the film", "lowest_of_the_charges_tried_at_fermi_levels": "unknown, as one charge has no reliable energy", "bonds_of_the_added_Cl": "Si at 2.00 Å", "shortest_new_or_shortened_unbridged_contacts_between_the_films_cations": ["Si78–Si103 at 2.43 Å"], "trapped_pairs": [{"what": "a pair of electrons", "mainly_on": [{"atom": "Si103", "share": 0.28, "from_the_added_atom_angstrom": 7.4, "bonds": "O at 1.68, N at 1.76, N at 1.81, Si at 2.43 Å"}, {"atom": "Si78", "share": 0.16, "from_the_added_atom_angstrom": 6.9, "bonds": "O at 1.66, O at 1.67, O at 1.81, N at 1.83, Si at 2.43 Å"}, {"atom": "O39", "share": 0.14, "from_the_added_atom_angstrom": 5.3, "bonds": "Si at 1.58, Si at 1.67 Å"}]}], "unpaired_electrons_tried_in_either_method": [0, 2], "starts": {"HSE06": 1, "r²SCAN": 20}, "largest_force_ev_per_angstrom": 0.026, "relaxed_positions_of_atoms_that_moved_over_0.15_angstrom": {"N12": [10.48, 3.1, 8.07], "O29": [2.14, 6.38, 4.5], "O39": [8.29, 7.35, 9.3], "O40": [11.61, 5.25, 3.55], "O41": [3.66, 6.62, -0.17], "O47": [5.42, 5.19, 0.87], "O49": [6.64, 3.89, 2.97], "O50": [10.17, 5.79, 8.73], "O55": [6.16, 7.37, 10.8], "O57": [2.15, 5.92, 1.88], "O61": [7.15, 9.86, 11.29], "Si77": [3.05, 7.08, 1.25], "Si78": [7.45, 8.33, 10.37], "Si81": [1.1, 6.95, 5.63], "Si92": [5.39, 5.98, 10.86], "Si94": [1.6, 5.4, 3.3], "Si100": [7.58, 9.51, 1.42], "Si102": [9.41, 7.13, 8.21], "Si103": [6.82, 9.72, 8.47], "Cl110": [12.2, 4.98, 6.68]}}], "notes_on_the_results": {"warnings": ["HSE06 often shares a hole between two O in silica, as at five of our six sites of Al there, where spin resonance finds it on one."]}}